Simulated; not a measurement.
{"formula": "PtAuZn2", "space_group": "I4/mmm", "property": "plasma frequency and Fermi velocity", "method": {"name": "r²SCAN", "program": "The DFT code and BoltzTraP2 26.3.1", "known_error": "In our tests on 28 metals, its plasma frequencies missed the measured ones by 13% in the median and were mostly too high, most of all in the magnets Fe and FeSn, at 1.7 and 2.6 times the measured."}, "notes": ["BoltzTraP2 interpolated the bands from 301 irreducible k-points. The sums over the Fermi surface are at 300 K, without spin–orbit coupling. The plasma frequency is Drude's, unscreened. All electrons are taken to have one mean free path λ, which isn't calculated. Correlations that make electrons heavier are left out."], "caution": "The crystal's structure or ground state is in some doubt; see the notes after the results.", "values": {"plasma_frequency_eV": 7.78, "rms_fermi_velocity_1e5_m_per_s": 10.3, "resistivity_times_mean_free_path_1e-16_ohm_m2": 9.85, "lowest_plasma_frequency_eV": 6.99, "highest_plasma_frequency_eV": 9.14, "resistivity_times_mean_free_path_along_best_axis_1e-16_ohm_m2": 7.63, "resistivity_times_mean_free_path_along_worst_axis_1e-16_ohm_m2": 11.5}, "structure": {"cell": {"a": 4.002, "c": 7.403}, "sites": [["Pt", "2a", 0, 0, 0], ["Au", "2b", 0, 0, 0.5], ["Zn", "4d", 0, 0.5, 0.25]], "relaxed_in": "r²SCAN", "starting_structure": "a calculated one from the Alexandria database"}, "ground_state": {"method": "r²SCAN", "program": "dft", "energy_above_hull_meV_per_atom": 35, "magnetic_order": "none"}, "notes_on_the_results": {"notes": ["The plasma frequency is 6.99 eV in the ab plane and 9.14 along c, with a root mean square of 7.78. On their own k-mesh, these sums have 0.32 states per eV and atom at the Fermi level.", "The resistivity times λ is 11.5 × 10⁻¹⁶ Ω m² in the ab plane and 7.63 along c, with a harmonic mean of 9.85.", "The remaining notes are on the crystal's structure and ground state.", "Another structure of this formula, one from Alexandria in space group P4/mmm, lies 19 meV per atom below the crystal."]}, "run_times": {"this_property": ["r²SCAN single point with band energies, 3 runs (4 atoms, 800 k-points): from 10 s (bands at 114 k-points) to 20 s (bands at 320 k-points) on 4 vCPUs (Intel Xeon), summing to 49 s.", "BoltzTraP2, band interpolation and Boltzmann transport, 2 runs (4 atoms, 3 bands): 8 s (114 irreducible k-points) and 10 s (301 irreducible k-points) on 4 vCPUs (Intel Xeon).", "Together these used 4.5 vCPU-minutes."]}}